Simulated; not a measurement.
{"formula": "Al7BN8", "space_group": "Cm", "property": "a dopant's or impurity's charge states, levels and formation energy", "of": {"defect": "As on N's site", "site": ["N", "2a", 0.4203, 0, 0.671]}, "series": ["Guests on N's site in Al7BN8 (Cm)", "As on N's site in different crystals"], "results": {"r²SCAN": {"method": {"name": "r²SCAN supercell at one k-point, searched from several starting structures in PBEsol, corrected for its size, and set against HSE06's band edges, with the energies of the states that are stable or nearly so from a larger supercell of 240 atoms", "program": "VASP 6.6.1 for the supercells and the alignment of the band edges, and our DFT code for the host's permittivities, gap in HSE06 and competing phases, with our own scripts for the search, the relaxations and the size correction", "known_error": "As it's run here, against 16 measured levels of s and p elements on a site (12 in Si or Ge), this method was 0.09 eV off on average, or 7% of the gap (34% at worst), where guessing mid-gap is 31% off. That passed our mark. It gave no value for 2 more. The tests of the method as it's run here weren't blind: the calculation, and our rules for which values count, were refined after results on those cases had been seen, though nothing was fitted to them. Formation energies were checked only for 8 interstitial 3d metals in Si, and were 0.43 eV (16%) from measured ones on average, and mostly too low.", "formation_energies": "They are VASP's, all lowered by 0.17 eV, which is our DFT code's difference from it on single points at a charge of 0, each with its own elements. That is because VASP's PAW files here are lighter."}, "values": {"host_band_gap_in_HSE06_eV": 5.08, "stable_charges": null, "transition_levels": [{"charges": "+6/+4", "above_valence_band_eV": null, "below_conduction_band_eV": null}, {"charges": "+4/+2", "above_valence_band_eV": 1.29, "below_conduction_band_eV": 3.8}, {"charges": "+2/0", "above_valence_band_eV": 1.47, "below_conduction_band_eV": 3.62}], "formation_energy_with_fermi_level_at_valence_band_top_eV": {"+6": null, "+5": -2.42, "+4": -2.17, "+3": -0.25, "+2": 0.41, "+1": 1.9, "0": 3.35}, "formation_energy_with_fermi_level_in_mid_gap_eV": 3.35, "growth_for_these_energies": {"favours_the_defect": "most", "chemical_potentials_from_elements_at_0_K_eV": {"As": 0.0, "N": -2.01}, "in_equilibrium_with": ["the phases into which the crystal would decompose, in its place", "solid AlAs from the Materials Project", "solid AlN from the Materials Project"]}, "capture_of_a_carrier": {"charge_before": 2, "captures": "electron", "zero_phonon_line_eV": 3.6, "relaxation_energy_eV": 2.02, "mean_phonon_energy_meV": null, "huang_rhys_factor": null, "classical_barrier_to_nonradiative_capture_eV": null, "emission_peak_if_radiative_eV": 1.58, "emission_width_at_300_K_eV": null}}, "bader_charges": {"method": "Bader's partition of r²SCAN's density in our DFT code, on VASP's structures and spins, in units of e. They are usually much smaller than formal charges.", "doubt": "For this defect, or for many in silicon, our DFT code warned of the partition, or left some electrons in basins without a nucleus. So all these charges may be far off.", "by_the_cell's_charge": {"+6": {"guest": 1.33, "atom_that_it_replaces": -2.43, "nearest_neighbours": [{"element": "N", "count": 3, "mean_charge": -2.14, "in_the_perfect_crystal": -2.51}]}, "+2": {"guest": -1.13, "atom_that_it_replaces": -2.43, "nearest_neighbours": [{"element": "Al", "count": 3, "mean_charge": 2.46, "in_the_perfect_crystal": 2.5}, {"element": "B", "count": 1, "mean_charge": 2.14, "in_the_perfect_crystal": 2.16}, {"element": "N", "count": 1, "mean_charge": -2.03, "in_the_perfect_crystal": -2.39}]}, "0": {"guest": -1.96, "atom_that_it_replaces": -2.43, "nearest_neighbours": [{"element": "Al", "count": 3, "mean_charge": 2.46, "in_the_perfect_crystal": 2.5}, {"element": "B", "count": 1, "mean_charge": 1.82, "in_the_perfect_crystal": 2.16}]}, "−2": {"guest": -1.98, "atom_that_it_replaces": -2.43, "nearest_neighbours": [{"element": "Al", "count": 3, "mean_charge": 2.45, "in_the_perfect_crystal": 2.5}, {"element": "B", "count": 1, "mean_charge": 1.82, "in_the_perfect_crystal": 2.16}]}}}, "second_code": {"method": "Our DFT code repeated the stable states in r²SCAN as single points on VASP's structures and spins, with its own PAW files and its own energies of the elements. It then searched each for a lower electronic state, with the spin free and the atoms held. The structures, the band edges, any change in a larger supercell and any hydrogen-like estimate are taken from the first calculation, so those aren't checked.", "levels_above_valence_band": {"(+4/+2)": {"VASP_eV": 1.29, "dft_eV": 1.3, "difference_as_percent_of_the_gap": 0.3}, "(+2/0)": {"VASP_eV": 1.47, "dft_eV": 1.47, "difference_as_percent_of_the_gap": 0.1}}, "formation_energy_from_the_elements_in_mid_gap": {"VASP_eV": 5.53, "dft_eV": 5.36, "difference_as_percent": -3.1}, "search_by_charge": {"+6": "It found no state more than 0.05 eV lower.", "+4": "It found no state more than 0.05 eV lower.", "+2": "It found no state more than 0.05 eV lower.", "0": "It found no state more than 0.05 eV lower.", "−2": "It found no state more than 0.05 eV lower."}}, "g0w0": {"method": "Our DFT code ran G₀W₀ from r²SCAN, without spin–orbit coupling, on the host's own cell, with a k-mesh of 3×3×3, and on the defect's closed shells, with the supercell's 96 sites and one k-point. A closed shell's quasiparticle gives the level with the atoms held, and our own code corrects that for the cell's size, taking its charge as a point. VASP's energy of the relaxation that follows is added where an electron leaves, and subtracted where one arrives. A level that takes several electrons at once is the mean of its steps. These levels weren't converged in the cell's size or checked against measurements, and a d or f level can depend strongly on the functional from which G₀W₀ starts.", "host's_gap_eV": 5.84, "levels": {"(+4/+2)": {"r²SCAN's_level_as_percent_of_HSE06's_gap": 25, "G₀W₀'s_level_above_its_valence_band_eV": 1.43, "as_percent_of_its_gap": 24, "steps": [{"from_charge": 4, "to_charge": 3, "G₀W₀'s_level_with_the_atoms_held_eV": 2.51, "change_in_a_larger_supercell_eV": 1.49}, {"from_charge": 2, "to_charge": 3, "G₀W₀'s_level_with_the_atoms_held_eV": -0.13, "change_in_a_larger_supercell_eV": 0.14}]}, "(+2/0)": {"r²SCAN's_level_as_percent_of_HSE06's_gap": 29, "G₀W₀'s_level_above_its_valence_band_eV": 1.67, "as_percent_of_its_gap": 29, "steps": [{"from_charge": 2, "to_charge": 1, "G₀W₀'s_level_with_the_atoms_held_eV": 3.77, "r²SCAN's_relaxation_energy_eV": 2.02, "change_in_a_larger_supercell_eV": 0.07}, {"from_charge": 0, "to_charge": 1, "G₀W₀'s_level_with_the_atoms_held_eV": 0.87, "r²SCAN's_relaxation_energy_eV": 0.65, "change_in_a_larger_supercell_eV": 0.01}]}}}}, "HSE06": {"method": {"name": "HSE06 supercell at one k-point, with the atoms relaxed from where r²SCAN left them after a search in PBEsol, and corrected for its size, with r²SCAN's changes of energy in a larger supercell of 240 atoms", "program": "Our DFT code, after the semilocal runs in VASP 6.6.1, with our own scripts for the search, the relaxations and the size correction", "known_error": "As it's run here, against 18 measured levels of s and p elements on a site (13 in Si or Ge), this method was 0.08 eV off on average, or 9% of the gap (36% at worst), and mostly too high, where guessing mid-gap is 32% off. That passed our mark. The tests of the method as it's run here weren't blind: the calculation, and our rules for which values count, were refined after results on those cases had been seen, though nothing was fitted to them."}, "values": {"host_band_gap_eV": 5.04, "stable_charges": null, "transition_levels": [{"charges": "+6/+4", "above_valence_band_eV": null, "below_conduction_band_eV": null}, {"charges": "+4/+2", "above_valence_band_eV": 1.26, "below_conduction_band_eV": 3.78}, {"charges": "+2/0", "above_valence_band_eV": 1.42, "below_conduction_band_eV": 3.62}, {"charges": "0/-2", "above_valence_band_eV": null, "below_conduction_band_eV": null}]}, "second_code": {"method": "For a random sample, VASP repeated this study in HSE06 with its own PAW files, from the same structures of r²SCAN's, which it relaxed. It shares the host's gap, the step from the supercell's k-point to the valence-band top, the permittivity and r²SCAN's changes in a larger supercell. It tried only the spins that r²SCAN had, and made no search for a lower state.", "levels_above_valence_band": {"(+4/+2)": {"dft_eV": 1.26, "VASP_eV": 1.24, "difference_as_percent_of_the_gap": -0.4}, "(+2/0)": {"dft_eV": 1.42, "VASP_eV": 1.4, "difference_as_percent_of_the_gap": -0.5}}, "formation_energy_from_the_elements_in_mid_gap": {"dft_eV": 5.05, "VASP_eV": 5.17, "difference_as_percent": 2.3}}}, "DD-RSH-CAM": {"method": {"name": "DD-RSH-CAM supercell at one k-point, with the atoms relaxed from where r²SCAN left them after a search in PBEsol, and corrected for its size, with r²SCAN's changes of energy in a larger supercell of 240 atoms", "program": "Our DFT code, after the semilocal runs in VASP 6.6.1, with our own scripts for the search, the relaxations and the size correction", "known_error": "As it's run here, against 16 measured levels of s and p elements on a site (13 in Si or Ge), this method was 0.10 eV off on average, or 10% of the gap (42% at worst), and mostly too high, where guessing mid-gap is 31% off. That passed our mark. It gave no value for 2 more. The tests of the method as it's run here weren't blind: the calculation, and our rules for which values count, were refined after results on those cases had been seen, though nothing was fitted to them."}, "values": {"host_band_gap_eV": 5.89, "stable_charges": null, "transition_levels": [{"charges": "+6/+4", "above_valence_band_eV": null, "below_conduction_band_eV": null}, {"charges": "+4/+2", "above_valence_band_eV": 1.78, "below_conduction_band_eV": 4.12}, {"charges": "+2/0", "above_valence_band_eV": 2.07, "below_conduction_band_eV": 3.83}, {"charges": "0/-2", "above_valence_band_eV": null, "below_conduction_band_eV": null}]}, "second_code": {"method": "For a random sample, VASP repeated this study in DD-RSH-CAM with its own PAW files, from the same structures of r²SCAN's, which it relaxed. It shares the host's gap, the step from the supercell's k-point to the valence-band top, the permittivity and r²SCAN's changes in a larger supercell. It tried only the spins that r²SCAN had, and made no search for a lower state.", "levels_above_valence_band": {"(+4/+2)": {"dft_eV": 1.78, "VASP_eV": 1.7, "difference_as_percent_of_the_gap": -1.3}, "(+2/0)": {"dft_eV": 2.06, "VASP_eV": 1.97, "difference_as_percent_of_the_gap": -1.6}}}}}, "formation_energy_from_the_elements_in_mid_gap": {"about": "The guest comes from its element at 0 K, and any atom that it replaces returns to its own, so no compound limits their chemical potentials. The Fermi level is in the middle of HSE06's gap, and each method has its own lowest charge there. The elements have r²SCAN's structures and magnetic orders in each method, but for weak moments and moves worth under 0.05 eV, and any change that r²SCAN found in a larger supercell is added in each. Unless it's noted otherwise, the r²SCAN and rev-vdW-DF2 values are VASP's, shifted by our DFT code's difference from it on single points in r²SCAN. The HSE06 value comes from the same code and supercells as its levels, with no dispersion forces. The rev-vdW-DF2 value comes from single points in VASP on r²SCAN's structures and spins, at each charge within 0.5 eV of the lowest in r²SCAN. HSE06's and rev-vdW-DF2's formation energies haven't been checked against measurements.", "r²SCAN": {"program": "VASP, shifted towards our DFT code", "charge": 0, "energy_eV": 5.36}, "HSE06": {"program": "our DFT code", "charge": 0, "energy_eV": 5.05, "by_charge_with_fermi_level_at_valence_band_top_eV": {"+4": -0.32, "+2": 2.21, "0": 5.05}}, "rev-vdW-DF2": {"program": "VASP, shifted towards our DFT code", "charge": 0, "energy_eV": 5.43}, "agreement": {"on_the_sign": "they agree", "spread_eV": 0.38, "spread_as_percent_of_the_mean_size": 7}}, "explaining_quantities": {"about": "These are for the first supercell, and the charges that came out stable, except those whose energy is only an estimate. Each functional relaxes from the last one's structure, and stops once it's predicted to gain under 8 meV more (16 in r²SCAN, after its first step), so distances may be a few hundredths of an Å off its own minimum, or still the last one's. One k-point can split bonds that should be equal, by as much as 6% for a soft centre in a narrow gap, and so a splitting of that size doesn't show a real distortion. A guest's move off its site may be false too. Orbitals are Kohn–Sham ones at the supercell's one k-point, which misses the band edges, and count from that functional's own valence-band top with no correction for the cell's charge, so they aren't transition levels. The nearest atoms needn't all be bonded.", "host_band_edges_on_r²SCAN's_structure_with_the_mean_potentials_aligned": {"r²SCAN": {"valence_band_top_eV": 0.0, "conduction_band_bottom_eV": 4.35}, "HSE06": {"valence_band_top_eV": -0.65, "conduction_band_bottom_eV": 4.43}}, "host_static_permittivity_in_r²SCAN_principal_values": [8.9, 9.5, 9.6], "r²SCAN": {"moments_and_shares": "within VASP's atomic spheres", "nearest_atoms_of_the_replaced_atom_Å": {"B": [1.63], "Al": [1.89]}, "by_charge": {"+6": {"is_settled": false, "nearest_atoms_Å": {"N": [1.85, 1.87], "Al": [2.79]}, "guest_off_its_site_Å": 1.63, "largest_move_of_a_host_atom_Å": 2.53, "the_cell's_moment_μB": 0, "highest_filled_orbital": {"eV": -0.27, "percent_on_the_guest": 0}, "lowest_empty_orbital": {"eV": 3.35, "percent_on_the_guest": 25}}, "+2": {"is_settled": false, "nearest_atoms_Å": {"N": [2.04], "B": [2.13], "Al": [2.25, 2.29, 2.31]}, "guest_off_its_site_Å": 0.22, "largest_move_of_a_host_atom_Å": 0.89, "the_cell's_moment_μB": 0, "highest_filled_orbital": {"eV": 0.51, "percent_on_the_guest": 41}, "lowest_empty_orbital": {"eV": 2.88, "percent_on_the_guest": 34}}, "0": {"is_settled": false, "nearest_atoms_Å": {"B": [2.0], "Al": [2.2, 2.21, 2.21]}, "guest_off_its_site_Å": 0.06, "largest_move_of_a_host_atom_Å": 0.34, "the_cell's_moment_μB": 0, "highest_filled_orbital": {"eV": 0.81, "percent_on_the_guest": 43}, "lowest_empty_orbital": {"eV": 4.89, "percent_on_the_guest": 1}}, "-2": {"is_settled": false, "nearest_atoms_Å": {"B": [2.0], "Al": [2.23, 2.23, 2.24]}, "guest_off_its_site_Å": 0.05, "largest_move_of_a_host_atom_Å": 0.37, "the_cell's_moment_μB": 0, "highest_filled_orbital": {"eV": 2.88, "percent_on_the_guest": 0}, "lowest_empty_orbital": {"eV": 4.9, "percent_on_the_guest": 1}}}}, "HSE06": {"moments_and_shares": "Hirshfeld's and Voronoi's, in our DFT code", "nearest_atoms_of_the_replaced_atom_Å": {"B": [1.63], "Al": [1.89]}, "by_charge": {"+6": {"is_settled": false, "nearest_atoms_Å": {"N": [1.84, 1.86], "Al": [2.77]}, "guest_off_its_site_Å": 1.65, "largest_move_of_a_host_atom_Å": 2.54, "the_cell's_moment_μB": 0, "highest_filled_orbital": {"eV": -0.3, "percent_on_the_guest": 0}, "lowest_empty_orbital": {"eV": 4.14, "percent_on_the_guest": 14}}, "+2": {"is_settled": false, "nearest_atoms_Å": {"N": [2.0], "B": [2.14], "Al": [2.27, 2.31, 2.34]}, "guest_off_its_site_Å": 0.24, "largest_move_of_a_host_atom_Å": 0.89, "the_cell's_moment_μB": 0, "highest_filled_orbital": {"eV": 0.71, "percent_on_the_guest": 38}, "lowest_empty_orbital": {"eV": 3.97, "percent_on_the_guest": 23}}, "0": {"is_settled": false, "nearest_atoms_Å": {"B": [2.0], "Al": [2.23, 2.24, 2.24]}, "guest_off_its_site_Å": 0.05, "largest_move_of_a_host_atom_Å": 0.36, "the_cell's_moment_μB": 0, "highest_filled_orbital": {"eV": 0.99, "percent_on_the_guest": 38}, "lowest_empty_orbital": {"eV": 5.58, "percent_on_the_guest": 0}}, "-2": {"is_settled": false, "nearest_atoms_Å": {"B": [2.01], "Al": [2.23, 2.23, 2.24]}, "guest_off_its_site_Å": 0.06, "largest_move_of_a_host_atom_Å": 0.37, "the_cell's_moment_μB": 0, "highest_filled_orbital": {"eV": 3.15, "percent_on_the_guest": 0}, "lowest_empty_orbital": {"eV": 5.62, "percent_on_the_guest": 0}}}}, "DD-RSH-CAM": {"moments_and_shares": "Hirshfeld's and Voronoi's, in our DFT code", "nearest_atoms_of_the_replaced_atom_Å": {"B": [1.63], "Al": [1.89]}, "by_charge": {"+6": {"is_settled": false, "nearest_atoms_Å": {"N": [1.83, 1.85, 1.9], "Al": [2.77]}, "guest_off_its_site_Å": 1.68, "largest_move_of_a_host_atom_Å": 2.56, "the_cell's_moment_μB": 0, "highest_filled_orbital": {"eV": -0.32, "percent_on_the_guest": 1}, "lowest_empty_orbital": {"eV": 5.12, "percent_on_the_guest": 14}}, "+2": {"is_settled": false, "nearest_atoms_Å": {"N": [1.99], "B": [2.15], "Al": [2.26, 2.31, 2.34]}, "guest_off_its_site_Å": 0.24, "largest_move_of_a_host_atom_Å": 0.9, "the_cell's_moment_μB": 0, "highest_filled_orbital": {"eV": 0.85, "percent_on_the_guest": 39}, "lowest_empty_orbital": {"eV": 4.96, "percent_on_the_guest": 22}}, "0": {"is_settled": false, "nearest_atoms_Å": {"B": [2.01], "Al": [2.23, 2.24, 2.24]}, "guest_off_its_site_Å": 0.05, "largest_move_of_a_host_atom_Å": 0.36, "the_cell's_moment_μB": 0, "highest_filled_orbital": {"eV": 1.12, "percent_on_the_guest": 39}, "lowest_empty_orbital": {"eV": 6.48, "percent_on_the_guest": 0}}, "-2": {"is_settled": false, "nearest_atoms_Å": {"B": [2.02], "Al": [2.23, 2.24, 2.25]}, "guest_off_its_site_Å": 0.05, "largest_move_of_a_host_atom_Å": 0.38, "the_cell's_moment_μB": 0, "highest_filled_orbital": {"eV": 3.3, "percent_on_the_guest": 0}, "lowest_empty_orbital": {"eV": 6.54, "percent_on_the_guest": 0}}}}}, "structure": {"host": {"relaxed_in": "r²SCAN", "relaxed_by": "our DFT code", "cell": {"a": 9.766, "b": 6.092, "c": 7.183, "beta": 132.7}, "sites": [["Al", "2a", 0, 0, 0], ["Al", "2a", 0.0951, 0, 0.6771], ["Al", "2a", 0.5158, 0, 0.004], ["Al", "4b", 0.2637, 0.2519, 0.5113], ["Al", "4b", 0.3422, 0.2447, 0.1726], ["B", "2a", 0.5887, 0, 0.6741], ["N", "2a", 0.3234, 0, 0.0039], ["N", "2a", 0.4203, 0, 0.671], ["N", "2a", 0.7938, 0, 0.9766], ["N", "2a", 0.9055, 0, 0.6749], ["N", "4b", 0.0727, 0.2707, 0.5221], ["N", "4b", 0.1504, 0.2458, 0.1743]], "starting_structure": "an ordered model of a disordered alloy, made by putting other elements into a structure from the Materials Project or the Crystallography Open Database and relaxing it with the learned potential PET-OMat"}, "defect_in_r²SCAN": {"supercell_vectors_Å": [[9.766, 0.0, 0.005], [4.883, -9.137, 0.003], [-0.018, 0.0, -10.558]], "the_16_nearest_atoms_from_the_guest_by_charge_Å": {"+6, not settled": [["N", 0.53, -1.47, 1.0], ["N", 0.44, 1.45, 1.1], ["N", -1.87, 0.02, 0.45], ["Al", -1.17, 0.09, 2.53], ["N", 2.89, -0.07, -0.07], ["Al", -2.55, 0.02, -1.46], ["Al", 2.48, 1.45, 0.91], ["Al", -0.22, 3.05, 0.24], ["Al", -0.28, 1.77, -2.49], ["Al", -0.19, -3.07, 0.17], ["Al", 2.44, -1.57, 1.06], ["Al", -0.29, -1.77, -2.53], ["B", 2.82, -0.04, -1.59], ["Al", -2.59, -1.66, 1.08], ["Al", -2.74, 1.61, 1.14], ["Al", 0.22, -1.8, 2.85]], "+4, not settled": [["N", 1.83, 0.61, -0.07], ["N", -0.26, 0.86, -1.8], ["B", 2.25, -0.67, 0.68], ["Al", -1.48, 1.89, -0.47], ["Al", -0.78, -2.29, -0.43], ["Al", -0.77, -0.47, 2.53], ["N", -0.21, 2.67, 0.63], ["Al", 1.74, 0.9, -2.03], ["N", -2.87, 0.77, -0.44], ["N", -0.16, -2.13, -2.13], ["Al", 1.62, 2.49, 0.67], ["N", 2.36, -1.96, -0.15], ["Al", -0.82, -0.63, -2.97], ["N", 2.26, -0.58, 2.19], ["Al", -3.13, -0.71, 0.63], ["Al", 1.72, -2.09, -2.05]], "+2, not settled": [["N", 1.73, -0.95, -0.54], ["B", 2.09, 0.33, 0.23], ["Al", -1.14, -1.68, -0.96], ["Al", -0.79, 0.13, 2.15], ["Al", -0.87, 1.94, -0.91], ["N", 2.27, 0.22, 1.78], ["N", 2.33, 1.62, -0.64], ["N", -0.3, -2.94, 0.1], ["N", -0.33, -1.37, -2.6], ["N", -0.23, 1.73, -2.6], ["Al", -3.14, 0.34, 0.13], ["N", -0.22, -1.44, 2.84], ["Al", 1.54, -2.81, 0.16], ["Al", 1.54, -1.28, -2.53], ["N", -2.61, 0.18, 1.89], ["N", -2.88, -1.17, -0.94]], "0, not settled": [["B", 2.0, 0.0, 0.02], ["Al", -0.78, 0.0, 2.06], ["Al", -0.86, 1.79, -0.97], ["Al", -0.86, -1.8, -0.97], ["N", 2.35, 0.0, 1.65], ["N", 2.4, 1.41, -0.78], ["N", 2.4, -1.42, -0.78], ["Al", -3.06, 0.0, 0.05], ["N", -0.15, 1.56, -2.67], ["N", -0.15, -1.56, -2.66], ["N", -0.1, 3.13, 0.02], ["N", -0.1, -3.13, 0.02], ["N", -0.14, -1.58, 2.75], ["N", -0.14, 1.58, 2.75], ["N", -2.6, 0.0, 1.85], ["N", -2.7, 1.72, -0.81]], "-2, not settled": [["B", 2.0, -0.02, 0.04], ["Al", -0.81, -0.01, 2.08], ["Al", -0.87, -1.81, -0.97], ["Al", -0.88, 1.81, -0.98], ["N", 2.35, -0.02, 1.64], ["N", 2.39, 1.4, -0.78], ["N", 2.39, -1.42, -0.76], ["Al", -3.07, 0.02, 0.05], ["N", -0.18, -1.56, -2.66], ["N", -0.16, 1.56, -2.67], ["N", -0.12, 3.12, 0.03], ["N", -0.11, -3.15, 0.01], ["N", -0.13, 1.55, 2.74], ["N", -0.16, -1.59, 2.75], ["N", -2.63, 0.04, 1.86], ["N", -2.72, -1.73, -0.8]]}}}, "notes": {"on all the methods": ["Charges from +6 to −2 were calculated, in a supercell of 96 atoms whose images lie 9.8 Å apart. There, at one mean-value k-point, away from Γ, VASP relaxed 309 defect structures with PBEsol, and then, with r²SCAN, the best at each charge that the defect held. A relaxation stops, often at its first step in the second functional, once it is predicted to gain under 4 meV more in the first or 8 meV in the second (16 after its first step), and that gain is counted. One that runs out of steps may have up to 50 meV left. The size correction (after Kumagai and Oba) uses a static permittivity of 8.9 to 9.6 by axis. Of the structures in PBEsol, 76 began from random distortions on the reported site, at charges of +6, +5, +2, +1, 0, −1 and −2, and one of these came to no usable end. Where PBEsol left other forms near the best there, the lowest few were relaxed in r²SCAN too. Last, eight in PBEsol began from the best structure of a nearby charge. That stage found no clearly lower state that is counted. Each of three sites of N had its own search through the charges. The numbers here are for the site N2, on which the defect costs least in r²SCAN, to within 0.1 eV, in mid-gap. Of the six sites that N has, only three were calculated.", "The levels on the other sites are only for information, and are from r²SCAN's energies in the first supercell, counted from HSE06's valence-band top.", "No charge more positive than +6 was calculated, though it may reach one, so a level may be missing, and the formation energy too high.", "An electron that might trap itself beside it wasn't sought.", "At a charge of +4 the larger supercell changed the energy by far more than is usual, so the two cells may have relaxed to different structures, and the energies and levels there are less sure.", "Only the nearest neighbours are listed, so longer bonds may be left out.", "An element's sites are numbered in the order in which the structure lists them.", "Every value leaves out spin–orbit coupling, which in r²SCAN hardly changes the host's gap.", "The host was relaxed with its symmetry kept. On a coarser k-mesh that both codes took, VASP's gap with the supercell's PAW files differs from our DFT code's in HSE06 by −0.005 eV (−0.1%), and in DD-RSH-CAM by −0.019 eV (−0.3%).", "DD-RSH-CAM's share of exact exchange comes from the electronic permittivity in r²SCAN, and wasn't made self-consistent. Fitted to the screening in the random-phase approximation on r²SCAN's bands, its inverse range is 1.45 Å⁻¹.", "The search can still miss a lower structure. In 91 settled defects of a random sample, twelve further random starting structures at each charge that they held lowered the least energy at some Fermi level by over 0.1 eV in 11, in r²SCAN's first supercell. The median of those falls was 0.4 eV (17% of the gap), and the largest 1.9 eV. Counting unstable charges too, 27 of 424 states fell by over 0.1 eV. This record's values include no such further random structures.", "To scale any error here, 0.1 eV is 2% of this crystal's gap in HSE06. The tests and other runs of ours that the methods' notes cite mostly used earlier builds of the programs."], "on r²SCAN": ["Aligned by the mean electrostatic potential, HSE06's valence-band top lies 0.65 eV below r²SCAN's, and its conduction-band bottom 0.08 eV above r²SCAN's, whose gap is 4.35 eV with the supercell's settings. Unless it is said below, a deep level stays put while those edges move, so its depth changes by that edge's shift.", "With r²SCAN, VASP also relaxed the states that are stable or nearly so in a larger supercell, of 240 atoms whose images lie 14.4 Å apart, and corrected them likewise. That changed their energies by −0.16 eV at +6, 0.00 eV at +5, −1.76 eV at +4, −0.27 eV at +3, −0.13 eV at +2, −0.07 eV at +1, −0.05 eV at 0, −0.01 eV at −1 and +0.15 eV at −2. The results include those changes, while the structures and the relaxation that follows a capture are the first cell's. Any other charge takes the change of the nearest one that was repeated. Counting from the valence-band top, the first cell alone gave (+6/+2) at 1.09 eV; (+2/+1) at 1.42 eV; (+1/0) at 1.44 eV; (0/−2) at 4.84 eV. Not all of that is settled. A still larger cell might move (+6/+4) and (+4/+2) by up to as much again, either way.", "The level (+4/+2) takes more than one electron at once (negative U), and there the charge +3 lies 0.62 eV higher. The level (+2/0) takes more than one electron at once, but there the charge +1 lies 0.02 eV higher, so near that a negative U isn't shown.", "At a charge of 0, it has 1 B at 2.00 Å and 3 Al at 2.21 Å, where N had 1 B at 1.63 Å and 3 Al at 1.90 Å. At a charge of +2, it has 1 N at 2.04 Å, 1 B at 2.13 Å and 3 Al at 2.25 to 2.31 Å, where N had 1 B at 1.63 Å and 3 Al at 1.90 Å, and one Al atom has moved 0.9 Å towards the defect's site. At a charge of −2, it has 1 B at 2.00 Å and 3 Al at 2.23 Å, where N had 1 B at 1.63 Å and 3 Al at 1.90 Å.", "These energies put the crystal 135 meV per atom above its competing phases of other formulas, so it is taken as level with them, which narrows the chemical potentials' range or fixes them.", "At a charge of +2 the defect can capture an electron from the conduction-band bottom, which frees 3.60 eV. The atoms then move, by 6.4 amu^½ Å in mass-weighted distance, and give 2.02 eV to phonons, so the emission peaks at 1.58 eV. Of that relaxation, 0.20 eV is the correction for the cell's size, mostly for the ions' polarisation beyond it. The motion and its forces are only those within the cell. Any error in HSE06's gap passes into these energies. So this capture's relaxation probably includes a step from one well to another, which one pair of parabolas doesn't describe, and no phonon energy, Huang–Rhys factor, barrier or width is given. This capture is at the level (+2/+1), 1.49 eV above the valence-band top and 3.60 eV below the conduction-band bottom. That isn't among the levels above, since the state at a charge of +1 misses being stable by 0.02 eV where it comes nearest. In that state, with one unpaired electron and 45% of the atoms' spin on one As, it has 1 B at 2.00 Å and 3 Al at 2.25 to 2.30 Å, where N had 1 B at 1.63 Å and 3 Al at 1.90 Å. The electron is taken from its band's edge, though by this method it first traps itself in this crystal, by perhaps 0.32 eV, which would lower the zero-phonon line by as much. In our tests of an earlier version of this method in GaN, emission peaks were 0.15 to 0.9 eV too low, or 4 to 26% of its gap.", "At a charge of +6 the search's last stage found a form 0.4 eV lower in PBEsol. It isn't counted, since it moved atoms too far out for this cell, may have distorted the crystal as a whole, or didn't settle in r²SCAN, so such a state isn't ruled out, and the energy and levels at that charge may be off by as much. At a charge of +6 the correction for the cell's size is 6.7 eV. It takes the charge as a point, and hasn't been tested here at so high a charge, so what rests on that state is less sure than usual.", "At a charge of −2, but for the move of the conduction-band bottom to HSE06's, electrons are bound hardly more deeply than in the perfect crystal, if at all, and may lie on the host. So that charge isn't counted. At a charge of +6 a lower form was found that couldn't be counted, so its energy and levels aren't settled. Whether a charge more negative than 0 is stable isn't known, since that turns on an energy that this method can't give.", "These numbers aren't settled, and are only for information. The charges that came out stable are +6, +4, +2, 0 and −2. With the Fermi level at the valence-band top, the formation energy came out at −3.97 eV at a charge of +6, 8.33 eV at −1 and 13.24 eV at −2. Counted from the valence-band top, the runs put the level (+6/+4) at 0.90 eV and the level (0/−2) at 4.94 eV.", "N₂ is taken as no richer than at 1000 K and 1 bar, and all else is at 0 K. With the Fermi level less than 0.54 eV above the valence-band top its energy is below zero, so it would form until it had pushed the Fermi level back. No growth is in equilibrium with so unstable a crystal. ", "The supercell's shape and volume were held, and the strain around this As reaches its images, so the formation energies may be too high or too low.", "The size correction reaches 6.7 eV in the first supercell, so the energy at a charge of +6, +5, +4 and +3 is less sure. HSE06 often makes so wide a gap too narrow, by a few tenths of an eV or, in the widest, by over 2 eV, so levels may lie further from one edge or both than is given, and one just inside the true gap may be missed. The edges' error also passes into the formation energies of charged states, and of those with a shallow or localised carrier.", "The chemical potentials rest on energies at 0 K in r²SCAN, by our DFT code, of the elements, the host and any competing phases, each relaxed within its symmetry and searched for lower magnetic states in small cells. Those phases were picked from lists of known and predicted crystals by earlier calculations and learned potentials' estimates, so one may have been missed. Unmeasured cells that seem to be only the host with a little of the guest weren't counted.", "The formation energy depends only on the difference between the two chemical potentials, and other pairs may give the same."], "on HSE06": ["Our DFT code then relaxed the perfect cell and ten of the defect's structures in HSE06, on the same lattice. The perfect cell's atoms moved by up to 0.01 Å, which gained 0.01 eV, and the defect's structures were given the same moves beforehand. The valence-band top and the gap of 5.04 eV are HSE06's by our DFT code for the crystal's own cell, whose atoms were relaxed likewise, but on a k-mesh and with its symmetry kept. That narrowed the gap by 0.04 eV.", "The study in r²SCAN has these doubts. At a charge of −2, but for the move of the conduction-band bottom to HSE06's, electrons are bound hardly more deeply than in the perfect crystal, if at all, and may lie on the host. So that charge isn't counted. At a charge of +6 a lower form was found that couldn't be counted, so its energy and levels aren't settled. Whether a charge more negative than 0 is stable isn't known, since that turns on an energy that this method can't give. The hybrid started only from its structures, so a level beside a charge of +6 and −2 isn't settled here either.", "At each structure's end our DFT code searched for a lower electronic state, with the net spin free. The atoms were held in that search, so it can miss a state that is lower only once they have moved. For the states that count it found none more than 0.03 eV lower.", "With r²SCAN, VASP also relaxed the states that are stable or nearly so in a larger supercell, of 240 atoms whose images lie 14.4 Å apart, and corrected them likewise. That changed their energies by −0.16 eV at +6, 0.00 eV at +5, −1.76 eV at +4, −0.27 eV at +3, −0.13 eV at +2, −0.07 eV at +1, −0.05 eV at 0, −0.01 eV at −1 and +0.15 eV at −2. HSE06 wasn't run in that cell, and its energies at those charges are given the same changes. A still larger cell might move a level by up to as much again, either way. Any other charge takes the change of the nearest one that was repeated.", "As the Fermi level rises through the gap, the defect's charge seems to go from +6 to +4, then +2, then 0, then −2. (+6/+4) isn't settled, and came out 0.85 eV above the valence-band top and 4.20 eV below the conduction-band bottom. It takes more than one electron at once (negative U), and there the charge +5 lies 0.71 eV higher. (+4/+2) lies 1.26 eV above the valence-band top and 3.78 eV below the conduction-band bottom. It takes more than one electron at once (negative U), and there the charge +3 lies 0.74 eV higher. (+2/0) lies 1.42 eV above the valence-band top and 3.62 eV below the conduction-band bottom. It takes more than one electron at once (negative U), and there the charge +1 lies 0.15 eV higher. (0/−2) isn't settled, and came out 4.79 eV above the valence-band top and 0.26 eV below the conduction-band bottom. It takes more than one electron at once, but there the charge −1 lies 0.10 eV higher, so near that a negative U isn't shown.", "Counting from the valence-band top, the study from r²SCAN's energies, in HSE06's gap of 5.08 eV on r²SCAN's structure, has (+6/+4) at 0.90 eV; (+4/+2) at 1.29 eV; (+2/0) at 1.47 eV; (0/−2) at 4.94 eV. Not all of that study's levels are settled.", "At a charge of 0, it has 1 B at 2.00 Å and 3 Al at 2.23 Å, where N had 1 B at 1.63 Å and 3 Al at 1.90 Å. At a charge of +2, it has 1 N at 2.00 Å, 1 B at 2.14 Å and 3 Al at 2.27 to 2.34 Å, where N had 1 B at 1.63 Å and 3 Al at 1.90 Å, and one Al atom has moved 0.9 Å towards the defect's site.", "The defect's own relaxation in HSE06 gained 0.02 eV at +6, 0.03 eV at +5, 0.02 eV at +4, 0.03 eV at +3, 0.03 eV at +2, 0.01 eV at +1, 0.02 eV at 0, 0.01 eV at −1 and 0.01 eV at −2.", "The following capture's numbers are only for information, and aren't settled, since one of its two states isn't counted as stable. At a charge of +2 the defect can capture an electron from the conduction-band bottom, which frees 3.47 eV. The atoms then move, by 6.5 amu^½ Å in mass-weighted distance, and give 2.07 eV to phonons, so the emission peaks at 1.40 eV. Of that relaxation, 0.19 eV is the correction for the cell's size, mostly for the ions' polarisation beyond it. The motion and its forces are only those within the cell. Any error in HSE06's gap passes into these energies. So this capture's relaxation probably includes a step from one well to another, which one pair of parabolas doesn't describe, and no phonon energy, Huang–Rhys factor, barrier or width is given. This capture is at the level (+2/+1), 1.58 eV above the valence-band top and 3.47 eV below the conduction-band bottom. That isn't among the levels above, since the state at a charge of +1 misses being stable by 0.15 eV where it comes nearest. In that state, with one unpaired electron and 45% of the atoms' spin on one As, it has 1 B at 2.00 Å and 3 Al at 2.27 to 2.33 Å, where N had 1 B at 1.63 Å and 3 Al at 1.90 Å.", "At a charge of +6 the search's last stage found a form 0.4 eV lower in PBEsol. It isn't counted, since it moved atoms too far out for this cell, may have distorted the crystal as a whole, or didn't settle in r²SCAN, so such a state isn't ruled out, and the energy and levels at that charge may be off by as much. That near the conduction-band bottom, and at so high a charge, (0/−2) may not lie in the gap at all, given the error of the correction for the cell's size. At a charge of +6 the correction for the cell's size is 5.8 eV. It takes the charge as a point, and hasn't been tested here at so high a charge, so what rests on that state is less sure than usual.", "HSE06 often makes so wide a gap too narrow, by a few tenths of an eV or, in the widest, by over 2 eV, so levels may lie further from one edge or both than is given, and one just inside the true gap may be missed."], "on DD-RSH-CAM": ["Our DFT code then relaxed the perfect cell and ten of the defect's structures in DD-RSH-CAM, on the same lattice. The perfect cell's atoms hardly moved. The valence-band top and the gap of 5.89 eV are DD-RSH-CAM's by our DFT code for the crystal's own cell, whose atoms were relaxed likewise, but on a k-mesh and with its symmetry kept. That hardly changed the gap. DD-RSH-CAM's share of exact exchange falls from 100% at short range to 23% at long range, which is the inverse of the crystal's electronic permittivity, and is half way between at 0.3 Å.", "The study in r²SCAN has these doubts. At a charge of −2, but for the move of the conduction-band bottom to HSE06's, electrons are bound hardly more deeply than in the perfect crystal, if at all, and may lie on the host. So that charge isn't counted. At a charge of +6 a lower form was found that couldn't be counted, so its energy and levels aren't settled. Whether a charge more negative than 0 is stable isn't known, since that turns on an energy that this method can't give. The hybrid started only from its structures, so a level beside a charge of +6 and −2 isn't settled here either.", "At each structure's end our DFT code searched for a lower electronic state, with the net spin free. The atoms were held in that search, so it can miss a state that is lower only once they have moved. For the states that count it found none more than 0.03 eV lower.", "With r²SCAN, VASP also relaxed the states that are stable or nearly so in a larger supercell, of 240 atoms whose images lie 14.4 Å apart, and corrected them likewise. That changed their energies by −0.16 eV at +6, 0.00 eV at +5, −1.76 eV at +4, −0.27 eV at +3, −0.13 eV at +2, −0.07 eV at +1, −0.05 eV at 0, −0.01 eV at −1 and +0.15 eV at −2. DD-RSH-CAM wasn't run in that cell, and its energies at those charges are given the same changes. A still larger cell might move a level by up to as much again, either way. Any other charge takes the change of the nearest one that was repeated.", "As the Fermi level rises through the gap, the defect's charge seems to go from +6 to +4, then +2, then 0, then −2. (+6/+4) isn't settled, and came out 1.53 eV above the valence-band top and 4.36 eV below the conduction-band bottom. It takes more than one electron at once (negative U), and there the charge +5 lies 0.68 eV higher. (+4/+2) lies 1.78 eV above the valence-band top and 4.12 eV below the conduction-band bottom. It takes more than one electron at once (negative U), and there the charge +3 lies 0.71 eV higher. (+2/0) lies 2.07 eV above the valence-band top and 3.83 eV below the conduction-band bottom. It takes more than one electron at once (negative U), and there the charge +1 lies 0.27 eV higher. (0/−2) isn't settled, and came out 5.39 eV above the valence-band top and 0.50 eV below the conduction-band bottom. It takes more than one electron at once, but there the charge −1 lies 0.09 eV higher, so near that a negative U isn't shown.", "Counting from the valence-band top, the study from r²SCAN's energies, in HSE06's gap of 5.1 eV, has (+6/+4) at 0.90 eV; (+4/+2) at 1.29 eV; (+2/0) at 1.47 eV; (0/−2) at 4.94 eV. That puts (+6/+4) 4.18 eV, (+4/+2) 3.80 eV, (+2/0) 3.62 eV and (0/−2) 0.14 eV below HSE06's conduction-band bottom. Not all of that study's levels are settled.", "At a charge of +2, it has 1 N at 1.99 Å, 1 B at 2.15 Å and 3 Al at 2.26 to 2.34 Å, where N had 1 B at 1.63 Å and 3 Al at 1.90 Å, and one Al atom has moved 0.9 Å towards the defect's site. At a charge of −2, it has 1 B at 2.02 Å and 3 Al at 2.24 Å, where N had 1 B at 1.63 Å and 3 Al at 1.90 Å. At a charge of +6, it has 3 N at 1.83 to 1.90 Å, where N had 1 B at 1.63 Å and 3 Al at 1.90 Å (of which 3 Al are now 2.77 to 3.15 Å away and 1 B is now 3.28 Å away), and lies 1.7 Å off the site, and one Al atom has moved 2.6 Å away from the defect's site.", "The defect's own relaxation in DD-RSH-CAM gained 0.05 eV at +6, 0.06 eV at +5, 0.04 eV at +4, 0.05 eV at +3, 0.05 eV at +2, 0.02 eV at +1, 0.03 eV at 0, 0.01 eV at −1 and 0.02 eV at −2.", "The following capture's numbers are only for information, and aren't settled, since one of its two states isn't counted as stable. At a charge of +2 the defect can capture an electron from the conduction-band bottom, which frees 3.56 eV. The atoms then move, by 6.6 amu^½ Å in mass-weighted distance, and give 1.95 eV to phonons, so the emission peaks at 1.61 eV. Of that relaxation, 0.19 eV is the correction for the cell's size, mostly for the ions' polarisation beyond it. The motion and its forces are only those within the cell. Any error in DD-RSH-CAM's gap passes into these energies. So this capture's relaxation probably includes a step from one well to another, which one pair of parabolas doesn't describe, and no phonon energy, Huang–Rhys factor, barrier or width is given. This capture is at the level (+2/+1), 2.34 eV above the valence-band top and 3.56 eV below the conduction-band bottom. That isn't among the levels above, since the state at a charge of +1 misses being stable by 0.27 eV where it comes nearest.", "At a charge of +6 the search's last stage found a form 0.4 eV lower in PBEsol. It isn't counted, since it moved atoms too far out for this cell, may have distorted the crystal as a whole, or didn't settle in r²SCAN, so such a state isn't ruled out, and the energy and levels at that charge may be off by as much. At a charge of +6 the correction for the cell's size is 5.8 eV. It takes the charge as a point, and hasn't been tested here at so high a charge, so what rests on that state is less sure than usual."]}, "run_times": ["HSE06 single point, with a search for lower states, in our DFT code, 2 runs (96 atoms): 156 to 222 s each on 8 vCPUs (AMD EPYC).", "HSE06 relaxation, with a search for lower states, in our DFT code, 12 runs (96 atoms): 151 to 2,295 s each on 8 vCPUs (AMD EPYC, Intel Xeon).", "HSE06 band edges of the host in our DFT code (16 atoms): 18 s on 16 vCPUs (AMD EPYC).", "HSE06 relaxation of the host's own cell in our DFT code (16 atoms): 50 s on 8 vCPUs (AMD EPYC).", "HSE06 band edges of the host in our DFT code (16 atoms): 128 s on 8 vCPUs (Intel Xeon).", "DD-RSH-CAM single point, with a search for lower states, in our DFT code, 2 runs (96 atoms): 243 to 337 s each on 8 vCPUs (AMD EPYC).", "DD-RSH-CAM relaxation, with a search for lower states, in our DFT code, 12 runs (96 atoms): 151 to 4,269 s each on 8 vCPUs (AMD EPYC, Intel Xeon).", "DD-RSH-CAM band edges of the host in our DFT code (16 atoms): 27 s on 16 vCPUs (AMD EPYC).", "DD-RSH-CAM relaxation of the host's own cell in our DFT code (16 atoms): 93 s on 8 vCPUs (AMD EPYC).", "DD-RSH-CAM band edges of the host in our DFT code (16 atoms): 83 s on 8 vCPUs (AMD EPYC).", "HSE06 single point of a reference in our DFT code, 2 runs (2 atoms): 8 to 65 s each on 8 vCPUs (AMD EPYC).", "r²SCAN single point, with a search for lower states, in our DFT code, 6 runs (96 atoms): 30 to 208 s each on 8 vCPUs (AMD EPYC, Intel Xeon).", "r²SCAN single point of a reference in our DFT code, 2 runs (2 atoms): 3 to 7 s each on 8 vCPUs (AMD EPYC).", "G₀W₀ of the host in our DFT code (16 atoms): 20 s on 16 vCPUs (AMD EPYC).", "G₀W₀ of a doped supercell in our DFT code, 4 runs (96 atoms): 61 to 67 s each on 16 vCPUs (AMD EPYC)."]}